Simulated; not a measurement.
{"formula": "Zr2Mn3Fe", "space_group": "C2", "property": "magnetic ground state among collinear orders", "method": {"name": "r²SCAN", "program": "dft", "known_error": "On metals of V to Ni other than oxides and halides in our tests, it told rightly whether a magnet has a net moment or is an antiferromagnet in 82 of 96, made strong magnets' net moments 14% too large on average, and gave moments to 13 of 22 that have no magnetic order. Its competing phases and elements may have used any of our builds. Put on one zero, their energies agreed within 0.13 meV per atom in nine of ten, but about one magnetic run in fifty ended in another state."}, "notes": ["The moments are spins alone, and a site's is that within a sphere whose radius is about 0.4 of its atom's shortest bond.", "A label such as Mn2 counts that element's sites, in the structure's order.", "r²SCAN puts the magnetic metals Cr, Fe and Co too low in energy beside many of their compounds, so one that has been made can seem unstable, most of all where that element is among its competing phases.", "Plain r²SCAN's moments in the antiferromagnetic metals that we tested were about right where the measured ones are large, but 1 to 2 μB too high where those are about 2 μB or less. Plain r²SCAN also gives moments, small or large, to many metals that have no magnetic order.", "r²SCAN's large moments on Mn made several metals' volumes over 5% too large in our tests."], "caution": "Some of these results are doubtful; see the notes after them.", "values": {"magnetic_order": "antiferromagnetic", "kind_of_order_is_decided_in_this_method": true, "net_moment_μB_per_formula_unit": 0.0, "site_moments_μB": {"Zr": [0.21, -0.21], "Mn2": [3.11, -3.11], "Mn1": [3.0, -3.0], "Fe": [2.41, -2.41]}, "list_of_orders": [{"order": "parallel spins on Mn and Fe with Zr opposed", "energy_meV_per_magnetic_atom": 0}, {"order": "spins opposed in 1/3 of the Fe–Mn pairs at 2.58 Å, 2/3 of the Mn–Mn pairs at 2.61 Å and 2/3 at 4.45 Å", "energy_meV_per_magnetic_atom": 2.9}, {"order": "spins opposed in half of the Fe–Mn pairs at 2.58 Å, 2/3 of the Mn–Mn pairs at 2.61 Å and 1/3 at 4.45 Å", "energy_meV_per_magnetic_atom": 15.3}, {"order": "the ground state's order (spins opposed in 1/3 of the Fe–Mn pairs at 2.58 Å, 2/3 of the Mn–Mn pairs at 2.61 Å and 1/3 at 4.45 Å)", "energy_meV_per_magnetic_atom": 22}, {"order": "Fe opposed to Mn (spins opposed in all of the Fe–Mn pairs at 2.58 Å, none of the Mn–Mn pairs at 2.61 Å and none at 4.45 Å)", "energy_meV_per_magnetic_atom": 70}]}, "structure": {"cell": {"a": 8.918, "b": 5.068, "c": 5.146, "beta": 124.9}, "sites": [["Zr", "4c", 0.1272, 0, 0.8762], ["Mn", "2a", 0, 0.4843, 0], ["Mn", "4c", 0.2473, 0.7112, 0.496], ["Fe", "2b", 0, 0.4713, 0.5]], "relaxed_in": "r²SCAN", "starting_structure": "a calculated one from the Alexandria database"}, "ground_state": {"method": "r²SCAN", "program": "dft", "energy_above_hull_meV_per_atom": 74}, "notes_on_the_results": {"notes": ["By their coarse meshes of k-points, the list's energies can be several meV off.", "The crystal's relaxation began in space group R-3m with 6 atoms in the primitive cell, and didn't keep that symmetry.", "Spins are opposed in all of the Mn1–Mn2 pairs at 2.50 Å and in all of the Fe–Mn2 pairs at 2.53 Å. The spins form (010) layers 1.2 to 1.4 Å apart, two up and two down.", "This is the lowest state found from 11 collinear starts. The list's distances and energies, per Mn or Fe atom, are from rougher runs with fewer k-points, on the structure relaxed from parallel spins. With the two compared states relaxed and with the full k-points, this state lies 27 meV per Mn or Fe atom below the state whose large Mn and Fe spins are parallel. The list leaves out further states, from +24 up.", "This order ends lower than in the list, after a relaxation that strains the crystal by up to 2.9% and shifts atoms by up to 0.11 Å."]}}